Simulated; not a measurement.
{"formula": "CeYBr6", "space_group": "C2/m", "property": "refractive index and optical absorption", "method": {"name": "r²SCAN+rVV10 by independent particles, moved to HSE06's gap, without excitons, local fields, phonons or spin–orbit coupling", "program": "dft", "known_error": "We have no test on magnets, and in our tests on 54 other crystals with direct gaps over 1.2 eV, it missed the refractive index measured below the gap by 3% on average."}, "notes": ["Spin–orbit coupling, which is left out, splits a partly filled f shell, and may change the gap and this spectrum markedly.", "The onsets share the error of HSE06's gap. We have no test on such magnets, and in our tests on 44 magnetic insulators of 3d metals HSE06 missed the measured gap by 0.7 eV on average.", "Coordinates of k are in the reciprocal axes of the conventional cell.", "The remaining notes are on the crystal's structure and ground state.", "r²SCAN leaves the 4f electron of trivalent Ce at the Fermi level, which can make an insulator a metal. A partly filled 4f shell has several states in r²SCAN, and a calculation can end in one that is up to 0.1 eV per atom above the lowest.", "r²SCAN+rVV10 can choose the wrong magnetic order, or give one to a crystal that really has none."], "caution": "Some of these results are doubtful; see the notes after them.", "structure": {"cell": {"a": 7.07, "b": 11.692, "c": 7.057, "beta": 106.81}, "sites": [["Ce", "2a", 0, 0, 0], ["Y", "2d", 0, 0.5, 0.5], ["Br", "4i", 0.2493, 0, 0.7398], ["Br", "8j", 0.2364, 0.3347, 0.7433]], "relaxed_in": "r²SCAN+rVV10", "starting_structure": "a calculated one from the Alexandria database"}, "values": {"refractive_index_at_long_wavelengths": 1.74, "electronic_permittivity": 3.03, "refractive_index_at_589_nm": 1.76, "refractive_index_at_589_nm_by_polarisation": {"along b": 1.73, "at 34° from c": 1.77, "at 51° from a": 1.78}, "birefringence_at_long_wavelengths": 0.045, "birefringence_at_589_nm": 0.048, "abbe_number": 49, "onset_of_direct_absorption_at_1_per_μm_eV": 6.16, "onset_above_band_gap_eV": 1.87, "onset_of_direct_absorption_at_10_per_μm_eV": 6.97, "direct_absorption_at_589_nm_per_μm": 0, "efficiency_of_an_ideal_solar_cell_0.5_μm_thick_by_direct_absorption_percent": 0.0}, "ground_state": {"method": "r²SCAN+rVV10", "program": "dft", "energy_above_hull_meV_per_atom": 64, "magnetic_order": "ferromagnetic", "kind_of_order_is_decided_in_this_method": false}, "notes_on_the_results": {"notes": ["Every transition is moved up by 3.20 eV, which makes the least direct gap 4.31 eV, as in HSE06. That is also its band gap, to within 0.02 eV.", "The transition across r²SCAN+rVV10's least direct gap, at the zone-boundary point k = (0, 1, 0.5), is forbidden or nearly so: its Kane energy 2|p|²/m is under 0.01 eV. No transition at that point up to 3.0 eV higher has a mean Kane energy of 1 eV.", "Direct absorption that is under 1 per μm, but can still matter in a thick piece, begins at the least direct gap of 4.31 eV.", "Some polarisation reaches 1 per μm at 5.82 eV, and at 6.20 eV all of them do, a spread of 0.38 eV. The first polarisation lies at 53° from c and the last at 49° from c, 4° apart. In between, the strongest absorption falls back to 0.99 per μm, at 6.15 eV.", "Up to 11 eV, the mean ε₂, smoothed by 0.1 eV, has peaks of 5.2 at 8.3 eV and 5.4 at 10.6 eV.", "The shift exceeds the gap that it corrects, so the strength of the absorption near the edge is uncertain. Where that absorption is strong, the index is uncertain too, even at long wavelengths. In a magnet one shift for all transitions is crude, and those within an ion's own shell, which colour many such crystals, are missing. Local fields would lower the index and the absorption most for light polarised perpendicular to its layers. In our tests on four layered semiconductors, that index less the one within the layers was 0.2 to 0.6 too high, so a large birefringence may be half the real one, and a small one many times too small or of the wrong sign. r²SCAN+rVV10 misplaces the f levels of Ce, so the transitions from or to them are unreliable.", "The remaining notes are on the crystal's structure and ground state.", "The magnetic order is undecided, since the lowest states are too close to rank with confidence.", "Beside the open 4f shell of trivalent Ce, the gap in r²SCAN+rVV10 usually opens at the 4f levels, and one of this size was typically a third of HSE06's in our tests."]}, "run_times": {"this_property": ["HSE06 single point with band energies (8 atoms, 3×3×3 k-mesh, bands at 8 k-points, spin-polarised): 82 s on 16 vCPUs (AMD EPYC).", "r²SCAN+rVV10 single point with independent-particle optics, 2 runs (8 atoms, 192 k-points, spin-polarised): 98 s (1 k-point for the optics, 31 empty bands) and 2.2 min (65 empty bands, k·p interpolation between the k-points) on 16 vCPUs.", "Together these used 84 vCPU-minutes."]}}